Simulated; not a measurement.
{"formula": "RbCaInCl4", "space_group": "I4mm", "property": "effective masses", "method": {"name": "r²SCAN+rVV10 without spin–orbit coupling or phonons, as the bare bands' conductivity masses, averaged over each edge's carriers at 300 K", "program": "The DFT code and BoltzTraP2 26.3.1", "known_error": "In our tests against HSE06 with spin–orbit coupling, r²SCAN's mean masses were 8% off for the electrons of 12 semiconductors and 13% off for the holes of nine, which were mostly too light."}, "notes": ["A carrier's mass is the harmonic mean over directions.", "The distance to the next band is the least at one k-point, among the states within 0.1 eV of the edge.", "Spin–orbit coupling on its heavy atoms can change the masses markedly.", "Values are capped at 50 mₑ. A heavier mass is only rough, and the interpolation's noise can make it far too light.", "Coordinates of k are in the reciprocal axes of the conventional cell.", "The remaining notes are on the crystal's structure and ground state.", "The gap of a halide in r²SCAN+rVV10 is typically 25 to 35% too narrow, by our tests."], "structure": {"cell": {"a": 5.272, "c": 16.075}, "sites": [["Rb", "2a", 0, 0, 0], ["Ca", "2a", 0, 0, 0.3604], ["In", "2a", 0, 0, 0.71], ["Cl", "2a", 0, 0, 0.1946], ["Cl", "2a", 0, 0, 0.535], ["Cl", "4b", 0, 0.5, 0.3687]], "relaxed_in": "r²SCAN+rVV10", "starting_structure": "a calculated one from the Alexandria database"}, "values": {"electron_mass_mₑ": 0.96, "electron_masses_by_direction_mₑ": {"in the ab plane": 0.64, "along c": "over 50"}, "electron_density_of_states_mass_mₑ": 3.5, "effective_density_of_conduction_states_at_300_K_per_cm3": 1.6e+20, "conduction_bottom_at": "zone-boundary point k = (0.5, 0, 0.5)", "distance_to_the_next_conduction_band_eV": 0.82, "hole_mass_mₑ": 1.9, "hole_masses_by_direction_mₑ": {"in the ab plane": 1.3, "along c": 15}, "hole_density_of_states_mass_mₑ": 5.0, "effective_density_of_valence_states_at_300_K_per_cm3": 2.8e+20, "valence_top_at": "near k = (0.52, 0, 0.05)", "distance_to_the_next_valence_band_eV": 0.92}, "ground_state": {"method": "r²SCAN+rVV10", "program": "dft", "energy_above_hull_meV_per_atom": 71, "magnetic_order": "none"}, "notes_on_the_results": {"notes": ["The conduction band comes within 0.02 eV of its bottom at a point near k = (0.52, 0, 0.05) too.", "Electrons, whose edge lies at the zone-boundary point k = (0.5, 0, 0.5): 0.64 mₑ in the ab plane and 610 along c, with a harmonic mean of 0.96. Their band comes within 0.02 eV of that edge at a point near k = (0.52, 0, 0.05), where the gap counts as direct. Their density-of-states mass, with all bands and valleys, is 3.49 mₑ. At the edge's own wavevector, the next band lies 0.91 eV higher. Among the states within 0.1 eV of the edge, that vertical distance falls to about 0.82 eV."]}, "run_times": {"this_property": ["r²SCAN+rVV10 single point with band energies, 2 runs (7 atoms, 36 k-points): 5 s (bands at 2 k-points) and 11 s (bands at 30 k-points) on 4 vCPUs (Intel Xeon).", "r²SCAN+rVV10 single point with band energies, 4 runs (7 atoms, 36 k-points): from 7 s (bands at 146 k-points) to 16 s (bands at 320 k-points) on 16 vCPUs (Intel Xeon), summing to 48 s.", "BoltzTraP2, band interpolation and Boltzmann transport (7 atoms, 2 bands, 409 irreducible k-points): 3 s on 4 vCPUs (Intel Xeon).", "Together these used 14 vCPU-minutes."]}}